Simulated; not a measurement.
{"formula": "ZrPtAl", "space_group": "Pnma", "property": "relaxed structure and formation energy", "method": {"name": "r²SCAN", "program": "dft", "known_error": "On alloys and other crystals with few anions or none in our tests, it missed measured formation enthalpies by 0.05 eV per atom and volumes by 1.5% on average. Its competing phases and elements may have used any of our builds. Put on one zero, their energies agreed within 0.13 meV per atom in nine of ten, but about one magnetic run in fifty ended in another state."}, "notes": ["A learned potential took the relaxation's first steps, and DFT finished it. No distortion of lower symmetry was looked for, except any that an order of spins or orbitals brings, so the crystal may be unstable against one.", "The values with spin–orbit coupling rest on a further run, with no atom moved. All the others leave it out.", "The hull is built from a list of measured and predicted phases of these elements, in the same method. Most of those were relaxed by a learned potential and then loosely by DFT, which in a few left the potential's cell as it was.", "In our tests the cohesive energies of 22 transition metals missed by 0.4 eV per atom on average, and a compound carries its elements' errors in proportion.", "The states at the Fermi level are averaged over about 0.1 eV.", "The formation energy is relative to ω-Zr (lower in r²SCAN than its usual form), fcc Pt and fcc Al."], "values": {"formation_energy_eV_per_atom": -1.13, "energy_above_hull_meV_per_atom": 9, "cohesive_energy_eV_per_atom": 6.12, "band_gap_eV": 0.0, "states_at_fermi_level_per_eV_per_atom": 0.5, "unenhanced_sommerfeld_coefficient_mJ_per_K2_per_mol_of_atoms": 1.18, "density_g_per_cm3": 9.78, "volume_Å3_per_atom": 17.72, "magnetic_order": "none", "formation_energy_with_spin_orbit_eV_per_atom": -1.136, "band_gap_with_spin_orbit_eV": 0.0, "states_at_fermi_level_with_spin_orbit_per_eV_per_atom": 0.51, "dimensions_of_bonding": 3, "is_polar": false, "nearest_neighbours_Å": {"Pt–Al": 2.54, "Zr–Pt": 2.75}, "neighbours": {"Zr": "5 Pt (1 at 2.75, 2 at 2.88 and 2 at 3.03 Å), 6 Al at 2.99 to 3.20 Å and 4 Zr (2 at 3.50 and 2 at 3.51 Å)", "Pt": "4 Al (2 at 2.54, 1 at 2.58 and 1 at 2.60 Å) and 5 Zr (1 at 2.75, 2 at 2.88 and 2 at 3.03 Å)", "Al": "4 Pt (2 at 2.54, 1 at 2.58 and 1 at 2.60 Å), 6 Zr at 2.99 to 3.20 Å and 2 Al at 3.11 Å"}, "lowest_mixture_of_other_formulas": [{"formula": "Zr6Pt7Al16", "space_group": "Fm-3m", "share_of_atoms": 0.509, "formation_energy_eV_per_atom": -1.0, "structure_is_from": "the Materials Project"}, {"formula": "ZrPt", "space_group": "Cmcm", "share_of_atoms": 0.386, "formation_energy_eV_per_atom": -1.207, "structure_is_from": "the Materials Project"}, {"formula": "Zr2PtAl3", "space_group": "P6_3/mmc", "share_of_atoms": 0.105, "formation_energy_eV_per_atom": -0.893, "structure_is_from": "Alexandria"}], "energy_above_that_mixture_meV_per_atom": -62}, "structure": {"cell": {"a": 6.725, "b": 4.189, "c": 7.549}, "sites": [["Zr", "4c", 0.0137, 0.25, 0.1861], ["Pt", "4c", 0.2647, 0.25, 0.8984], ["Al", "4c", 0.1506, 0.25, 0.5723]], "relaxed_in": "r²SCAN", "before_relaxation": {"source": "a calculated one from the Alexandria database", "space_group": "Pnma", "cell": {"a": 6.738, "b": 4.223, "c": 7.571}, "sites": [["Zr", "4c", 0.0132, 0.25, 0.1853], ["Pt", "4c", 0.267, 0.25, 0.8981], ["Al", "4c", 0.1535, 0.25, 0.5727]]}}, "notes_on_the_results": {"notes": ["The crystal lies 9 meV per atom above another structure of this formula, one from the Materials Project in space group P-62c. That structure has a formation energy of −1.139 eV per atom and 17.7 Å³ per atom, and is listed with 18 atoms in its primitive cell. On its own mesh of k-points, that structure's gap is zero in r²SCAN. The Materials Project or the COD lists a sample in that space group.", "No lower state came from starting with parallel or opposed spins."]}, "run_times": {"relaxation_and_ground_state": ["The learned potential PET-MAD, first guess at the structure, which DFT may not use (12 atoms): 13 s on 4 vCPUs (AMD EPYC).", "r²SCAN single point, 8 runs (12 atoms): from 14 s (54 k-points, spin-polarised) to 44 s (160 k-points, spin-polarised, light settings) on 4 vCPUs, summing to 3.3 min.", "r²SCAN single point, 4 runs: from 7 s (12 atoms, 160 k-points, spin-polarised, light settings) to 19 s (24 atoms, 96 k-points, spin-polarised, light settings) on 16 vCPUs (AMD EPYC), summing to 53 s.", "r²SCAN relaxation, 2 runs (12 atoms): 11 s (200 k-points, 6 steps) and 13 s (432 k-points, 3 steps) on 16 vCPUs (AMD EPYC).", "r²SCAN single point with band energies (12 atoms, 224 k-points, bands at 198 k-points): 12 s on 16 vCPUs (AMD EPYC).", "r²SCAN single point with density of states (12 atoms, 108 k-points, 864-point k-mesh for the density of states): 12 s on 16 vCPUs (AMD EPYC).", "r²SCAN+SOC single point with density of states (12 atoms, 108 k-points, 864-point k-mesh for the density of states): 29 s on 16 vCPUs (AMD EPYC).", "Together these used 49 vCPU-minutes."]}}